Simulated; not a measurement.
{"material": "amorphous Si₆₉Mg₂₃B₈ oxynitride with 5% N", "nominal_atomic_percent": {"B": 2.98, "Mg": 8.56, "N": 3.14, "O": 59.66, "Si": 25.67}, "how_its_cells_were_made": "The learned potential PET-MAD-S 1.6 cooled 6 melts of about 99 atoms (starting temperature 3800 to 4300 K) at 110 to 120 K/ps, with its pressure corrected to DFT's, to 45% of their starting temperature, and then to 300 K in a few ps. VASP, in r²SCAN+rVV10 without spin, then relaxed each glass's atoms and volume at 0 K. Springs kept the hot anions from pairing. So fast a quench leaves more disorder than a real glass has, and the composition may really crystallise or unmix.", "cell": "Number 5 of 6. One cell's values scatter about the glass's.", "atoms_in_the_cell": {"B": 3, "Mg": 8, "N": 3, "O": 58, "Si": 25}, "structure": {"method": "A learned potential's quench, last relaxed in r²SCAN+rVV10 by our DFT code.", "cubic_cell_side_angstrom": 10.993, "positions_angstrom": {"B": [[0.65, 6.36, 1.73], [10.08, 10.94, 4.3], [3.74, 0.07, 5.26]], "Mg": [[6.87, 4.36, 3.38], [10.41, 10.95, 9.88], [1.36, 10.16, 4.93], [5.95, 4.06, 0.03], [9.78, 2.93, 0.74], [9.77, 6.39, 0.31], [2.4, 6.11, 10.95], [9.94, 5.43, 4.1]], "N": [[5.04, 0.11, 5.5], [10.41, 9.69, 4.88], [8.92, 7.19, 9.6]], "O": [[4.25, 5.84, 0.22], [1.61, 2.87, 3.51], [2.87, 2.13, 8.22], [8.6, 9.8, 9.16], [6.57, 8.92, 6.23], [7.3, 0.21, 7.03], [3.36, 4.88, 4.01], [0.6, 2.01, 1.3], [10.65, 6.93, 5.33], [2.22, 7.25, 4.51], [2.73, 9.29, 8.54], [1.28, 8.08, 6.72], [3.1, 10.61, 4.02], [1.17, 0.33, 10.31], [9.26, 2.41, 5.95], [4.4, 9.66, 1.93], [7.81, 3.13, 0.1], [2.35, 4.51, 9.3], [10.14, 4.54, 10.63], [2.1, 5.71, 6.81], [2.7, 2.47, 10.84], [0.9, 5.0, 4.84], [8.54, 4.1, 4.35], [7.24, 1.0, 9.51], [7.17, 2.24, 3.65], [10.97, 5.36, 8.23], [10.17, 2.98, 8.5], [4.21, 7.18, 2.82], [8.35, 4.81, 8.58], [10.46, 6.03, 2.29], [6.34, 8.58, 3.38], [4.83, 3.41, 9.61], [0.03, 8.97, 8.93], [4.8, 1.19, 2.82], [2.58, 0.46, 1.6], [2.61, 0.38, 6.12], [5.93, 7.83, 0.91], [9.28, 8.33, 7.05], [4.45, 7.72, 7.1], [8.98, 0.7, 4.24], [9.31, 1.05, 0.1], [9.93, 2.66, 2.99], [7.26, 6.13, 2.86], [1.83, 6.96, 9.07], [0.67, 6.9, 0.49], [4.72, 7.95, 9.66], [8.5, 7.69, 4.59], [6.57, 5.94, 10.19], [5.21, 10.06, 8.09], [1.94, 6.01, 2.16], [6.8, 1.01, 1.19], [9.6, 0.67, 8.03], [2.69, 3.07, 5.82], [5.81, 3.47, 1.94], [0.33, 0.56, 3.72], [6.83, 6.77, 7.74], [6.12, 6.62, 5.19], [0.64, 1.71, 6.78]], "Si": [[5.98, 7.47, 6.56], [4.27, 8.78, 8.36], [6.16, 1.95, 2.38], [1.44, 8.37, 8.3], [3.31, 3.09, 9.47], [5.95, 10.39, 6.63], [5.33, 6.9, 10.73], [1.8, 1.25, 0.41], [9.69, 8.31, 5.48], [1.25, 6.63, 5.69], [8.74, 2.42, 4.31], [10.12, 2.0, 7.21], [2.14, 3.95, 4.59], [2.25, 1.84, 6.78], [7.08, 7.25, 3.97], [0.41, 1.98, 2.93], [1.58, 5.52, 8.3], [3.77, 0.0, 2.56], [7.68, 6.23, 8.98], [9.43, 8.46, 8.65], [2.98, 6.34, 3.39], [9.87, 4.45, 9.04], [7.76, 1.52, 10.96], [8.07, 0.18, 8.41], [5.22, 8.33, 2.26]]}}, "density": {"method": "The volume that VASP's r²SCAN+rVV10 gave after the learned potential's quench.", "known_error": "It was 4% from the measured density (root mean square) in 45 oxide glasses and dense films.", "g_per_cm3": 2.37}, "thermal_conductivity": {"method": "Calculated by the harmonic theory of Allen and Feldman, in r²SCAN+rVV10 without spin, by our plane-wave PAW DFT code. That relaxed the cell's atoms again at its volume, to 0.003 eV/Å, and found its force constants by perturbation theory, at 500 eV and Γ. They were interpolated to 4×4×4 wavevectors, with the long-ranged forces of the Born charges. A mode's diffusivity sums its couplings to the others by the heat flux, and we gave that sum's delta function a Gaussian's standard deviation of 1.5 meV, which is four spacings of the lower half of the modes. The modes have Bose–Einstein statistics, and the structure is frozen at every temperature. Anharmonicity, the long free paths of sound waves, any electrons' heat and a film's interfaces are left out.", "known_error": "It usually reads low, and it failed its check on films. For about 55 bulk oxide glasses at room temperature, it gave a median 0.8 of the measured value, and 0.65 to 1.1 for eight in ten. About a quarter of those were measured as diffusivities, which we multiplied by our own heat capacities. For 19 oxide and nitride films the median was 0.8 too, but that range was 0.5 to 1.6, and it predicted the changes between one laboratory's films no better than assuming none. In–Zn and In–Ga–Zn oxides read 0.45 to 0.75, and no oxide of Hf or Zr could be checked. Other temperatures are nearly unchecked, and the cold values can be much lower still, as Si₃N₄'s was at 100 K.", "at_300_k_w_per_m_k": 0.906, "along_x_y_and_z_at_300_k_w_per_m_k": [0.958, 0.852, 0.908], "by_temperature_w_per_m_k": {"100 K": 0.442, "150 K": 0.622, "200 K": 0.748, "250 K": 0.838, "300 K": 0.906, "400 K": 0.998, "500 K": 1.06, "600 K": 1.09}}, "dielectric_response": {"method": "Perturbation theory in r²SCAN+rVV10 by our DFT code, on a shifted 2×2×2 mesh, with the ions' part from the harmonic modes at Γ. One soft mode can dominate that part in a cell.", "known_error": "These weren't themselves checked against measurements. In 356 oxide cells both constants were a median 2% above those of a method in VASP, whose static constant erred by about 25% against measured oxides. That one was 1.6 to 1.8 times too high for five of nine films with much La or Zr, and only 0.4 to 0.6 of the four highest measured constants, those of Nb₂O₅, SrTa₂O₆, LaLuO₃ and a bismuth borate.", "electronic_dielectric_constant": 2.34, "static_dielectric_constant": 5.45, "mean_born_charges_e": {"B": 1.95, "Mg": 1.98, "N": -1.91, "O": -1.66, "Si": 3.2}}, "run_times": ["r²SCAN+rVV10 relaxation, perturbation theory with a field and Allen–Feldman sums in our DFT code (97 atoms): 517 s on 16 vCPUs (AMD EPYC)."]}